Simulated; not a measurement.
{"formula": "Ti2Ni2GeSb", "space_group": "I-42d", "property": "Mössbauer parameters", "of": {"nucleus": "121Sb"}, "method": {"name": "r²SCAN", "program": "dft", "known_error": "In our tests its isomer shifts missed 16 measured ones by 0.5 mm/s on average, and its quadrupole couplings missed 83 measured ones of various elements, three of them Sb's, by 10% in the median."}, "notes": ["The parameters are for atoms at rest. Velocities are for the γ ray of 37.13 keV. The coupling is eQVzz, for the ground level's tabulated quadrupole moment Q of −543 mb (Stone, IAEA, INDC(NDS)-0833, 2021).", "The isomer shift is against InSb, from the density at the nucleus by a straight line that is fitted to the measured shifts of 16 sites. In our tests that line put InSb itself at +0.47 mm/s, and not at zero. How well it ranks similar crystals hasn't been tested.", "Spin–orbit coupling is left out, which can move the gradients at and beside Sb. In our tests it moved some heavy elements' by next to nothing, and Bi's in Bi₂Se₃ by over half."], "values": {"sites": {"Sb": {"isomer_shift_mm_per_s": 2.86, "quadrupole_coupling_mm_per_s": -0.94, "Vzz_1e21_V_per_m2": 2.14, "asymmetry": 0, "Vzz_axis": "along c"}}}, "structure": {"cell": {"a": 5.778, "c": 11.509}, "sites": [["Ti", "8c", 0, 0, 0.2444], ["Ni", "8d", 0.2396, 0.25, 0.125], ["Ge", "4a", 0, 0, 0], ["Sb", "4b", 0, 0, 0.5]], "relaxed_in": "r²SCAN", "starting_structure": "a guess, made by putting other elements into another crystal's structure, and relaxing or resizing it with learned potentials"}, "ground_state": {"method": "r²SCAN", "program": "dft", "energy_above_hull_meV_per_atom": 39, "magnetic_order": "none"}, "notes_on_the_results": {"notes": ["By Löwdin's projections, Sb's valence shell holds 1.55 s and 3.91 p electrons, of which the p orbital along the axis of Vzz holds 1.30 electrons, and the two across it 1.30 each on average. These counts move charge from anions to cations, so they compare only between sites with like neighbours, and to about 0.03 electron. In our tests an imbalance of under 0.2 electron followed the gradient poorly. In a few test crystals an s electron was worth about −19 mm/s of shift, and a p electron +1."]}, "run_times": {"this_property": ["r²SCAN single point with electric field gradients (12 atoms, 972 k-points): 22 s on 16 vCPUs (AMD EPYC).", "r²SCAN single point with electric field gradients (12 atoms, 432 k-points): 32 s on 4 vCPUs (AMD EPYC).", "r²SCAN single point (12 atoms, 432 k-points): 61 s on 4 vCPUs (AMD EPYC).", "Together these used 12 vCPU-minutes."]}}